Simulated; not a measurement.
{"formula": "K2AgIn3Se6", "space_group": "C2/c", "property": "relaxed structure and ground state", "method": {"name": "PBE", "program": "VASP 6.6.1", "in_general": "The crystal is relaxed with density functional theory in VASP, a plane-wave PAW code, using PBE, a GGA functional, with spin. DFT starts from a learned potential's guess (PET-MAD or PET-OMat) where that lies near the starting structure, and from the starting structure too where the guess goes far. A few collinear magnetic orders are tried wherever a moment survives, and the relaxation keeps the starting symmetry unless such an order lowers it. All this is at 0 K, for perfectly ordered crystals, without zero-point energy, spin–orbit coupling, a Hubbard U or long-range dispersion forces. VASP gives the energies, forces and stresses, and our own optimiser moves the atoms and the cell, with the stress corrected for the finite cutoff."}, "structure": {"cell": {"a": 11.916, "b": 11.9, "c": 21.767, "beta": 98.23}, "sites": [["K", "8f", 0.0674, 0.1757, 0.0827], ["K", "8f", 0.154, 0.4521, 0.4173], ["Ag", "4e", 0, 0.0647, 0.25], ["Ag", "4e", 0, 0.5658, 0.25], ["In", "8f", 0.0354, 0.1848, 0.888], ["In", "8f", 0.2136, 0.4356, 0.6126], ["In", "8f", 0.2465, 0.1858, 0.7503], ["Se", "8f", 0.0456, 0.3349, 0.5405], ["Se", "8f", 0.1005, 0.4274, 0.1755], ["Se", "8f", 0.1164, 0.0536, 0.6753], ["Se", "8f", 0.1403, 0.2019, 0.3248], ["Se", "8f", 0.1552, 0.0352, 0.9593], ["Se", "8f", 0.1552, 0.3168, 0.8256]], "relaxed_in": "PBE", "starting_structure": "a calculated one from the Materials Project", "before_relaxation": {"space_group": "C2/c", "cell": {"a": 11.748, "b": 11.724, "c": 21.384, "beta": 98.1}, "sites": [["K", "8f", 0.0699, 0.1773, 0.0831], ["K", "8f", 0.1549, 0.4498, 0.4168], ["Ag", "4e", 0, 0.0625, 0.25], ["Ag", "4e", 0, 0.5653, 0.25], ["In", "8f", 0.0351, 0.1862, 0.8886], ["In", "8f", 0.2146, 0.4369, 0.6117], ["In", "8f", 0.2471, 0.186, 0.75], ["Se", "8f", 0.0483, 0.334, 0.5393], ["Se", "8f", 0.1006, 0.4261, 0.1748], ["Se", "8f", 0.1171, 0.0544, 0.6744], ["Se", "8f", 0.1397, 0.201, 0.3254], ["Se", "8f", 0.1564, 0.0385, 0.9609], ["Se", "8f", 0.1556, 0.3175, 0.8257]]}}, "values": {"volume_Å3_per_atom": 31.82, "density_g_per_cm3": 4.37, "formation_energy_eV_per_atom": -0.761, "band_gap_eV": 1.05, "least_direct_gap_eV": 1.05, "magnetic_order": "none"}, "notes_on_the_results": {"notes": ["Relaxed K₂AgIn₃Se₆: space group C2/c, 48 atoms in the primitive cell, 31.82 Å³ per atom, 4.37 g/cm³", "Neighbours: K1 and K2 have 7 Se at 3.39 to 3.68 Å. Ag1 and Ag2 have 4 Se at 2.68 to 2.71 Å [AgSe₄ tetrahedron, angles 105 to 117°]. In1, In2 and In3 have 4 Se at 2.61 to 2.65 Å [InSe₄ tetrahedron, angles 100 to 119°]. Se1 and Se5 have 2 In at 2.64 to 2.65 Å (105 to 106° apart) and 3 K at 3.40 to 3.68 Å. Se2, Se3, Se4 and Se6 have 2 In at 2.61 to 2.63 Å, 1 Ag at 2.68 to 2.71 Å and 2 K at 3.39 to 3.62 Å.", "Formation energy: −0.761 eV per atom, from bcc K (space group Im-3m), fcc Ag (space group Fm-3m), tetragonal In (space group I4/mmm) and trigonal Se (space group P3_121).", "Magnetism: no moments survive from a start with parallel spins.", "Band gap (PBE): 1.05 eV, direct, at Γ."]}, "run_times": {"this_calculation": ["The learned potential PET-MAD, first guess at the structure, which DFT may not use (48 atoms): 10 s on 4 vCPUs (AMD EPYC).", "VASP, PBE single point, 2 runs (48 atoms): 16 min (9 k-points, spin-polarised, light settings) and 19 min (16 k-points) on 32 vCPUs (AMD EPYC).", "The learned potential PET-OMat, finite-difference Hessian to precondition DFT's relaxation (48 atoms): 16 s on 4 vCPUs (AMD EPYC).", "VASP, PBE relaxation (48 atoms, 9 k-points, 4 steps): 36 min on 32 vCPUs (AMD EPYC).", "VASP, PBE single point with band energies (48 atoms, 9 k-points, bands at 45 k-points): 61 min on 32 vCPUs (AMD EPYC).", "Together these used 70 vCPU-hours."]}}